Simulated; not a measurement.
{"title": "HCl breaking the Si–Si dimer bond of (*Ge)₂(*SiH)SiH, on Si(100)-(2×1), with one H on each dimer atom", "sort": "cleavage of a dimer bond", "process": "chemical etching, by neutral molecules or atoms in a vacuum, with no ions, light or solvent", "equation": "(*Ge)₂(*SiH)SiH + HCl(g) → (*Ge)₂SiHCl + *SiH₂", "notation": "A star marks an atom that is bound to the rest of the solid, a dot a dangling bond, and (g) one molecule or atom in the gas.", "surface": "Si(100)-(2×1), with one H on each dimer atom. Ge took the place of two of the Si atoms that bind the reacting atom to the solid.", "molecules": ["HCl, hydrogen chloride"], "series": [{"series": "A molecule breaks one of a surface atom's bonds (the proton's relay: none; the surface: Si(100)-(2×1), with one H on each dimer atom; the site: 1; the bond: to *SiH (a dimer bond); the atom's end groups: H; the atom's bonds to the solid: 3; the atom's replaced neighbours: 2 Ge)", "what_changes": "the etchant", "here": "HCl"}, {"series": "A molecule breaks one of a surface atom's bonds (the etchant: HCl; the proton's relay: none; the surface: Si(100)-(2×1), with one H on each dimer atom; the site: 1; the atom's end groups: H; the atom's bonds to the solid: 3; the atom's replaced neighbours: 2 Ge; the kind of bond: one to the solid)", "what_changes": "the bond", "here": "to *SiH (a dimer bond)"}, {"series": "A molecule breaks one of a surface atom's bonds (the etchant: HCl; the proton's relay: none; the surface: Si(100)-(2×1), with one H on each dimer atom; the site: 1; the atom's end groups: H; the atom's bonds to the solid: 3; the kind of bond: one to the solid)", "what_changes": "the atom's replaced neighbours, and where an atom has unlike bonds the one that breaks", "here": "2 Ge, bond to *SiH (a dimer bond)"}], "method": {"slab": "The slab was cut from the bulk crystal, with 7 atomic layers and an H-capped back. The lowest 2 layers and their H are held. For this record DFT relaxed all but the 32 held atoms of the slab's 80 (Ge₂Si₅₄H₂₄), in a periodic cell of 10.87 by 10.87 Å at 90° (1.18 nm²) that is 25 Å high.", "dft": "Plane-wave PAW DFT, with a cutoff of 510 eV (around which the plane waves fade out), a 2×2 mesh of k-points shifted from Γ by 0.5 and 0.5 of a step, Gaussian smearing of 0.01 eV and a dipole correction. Each gas is one molecule in a box, at the same cutoff. Structures were converged on r²SCAN+rVV10's own forces, to 0.03 eV/Å unless a doubt says otherwise, by our optimiser, in which a learned potential only chooses the next point. Each energy is then a single point with a search for lower electronic states, magnetic ones included. The values in HSE06-D3(BJ), rev-vdW-DF2, RPBE and ωB97M-V are such single points on r²SCAN+rVV10's structures, and not those methods' own minima or saddles. RPBE has no dispersion term, so can put a state that dispersion binds, as it does a large adsorbed molecule, far too high.", "search": "Paths were searched with the potential PET-MAD (PET-MAD-S 1.6, learned from r²SCAN without spin), with D3(BJ) added. From 1 choice of reacting atoms it relaxed 104 poses with the bonds half made, tried to climb from 10 of them to saddles, and drove the bonds from 10 other starts, and found 12 paths, repeats included. 2 of the lowest paths were then tried in DFT. The record gives one that runs downhill from the gas if there is one, and otherwise the lowest, preferring those without side reactions. Each saddle has a negative curvature in DFT, and was followed down on both sides. A lower path, or another reaction altogether, may exist. Any barrier between the gas and the path's start wasn't searched for in DFT. Beside those counts, a second search from 32 new starts, with another learned potential, offered DFT one further path. The lowest product was also sought by a second search, from new starts.", "clusters": "A value “on a cluster” is the slab's in ωB97M-V, plus the named method's less ωB97M-V's on H15ClGe2Si7, which is cut from each structure around the reacting atoms, with H on its 12 cut bonds. A gas is its own cluster. Those runs are the DFT code's, all-electron and scalar-relativistic, with the functionals in x2c-TZVPPall with added diffuse functions, and with no counterpoise correction. CCSD(T) is on restricted Hartree–Fock orbitals, with a frozen core and frozen natural orbitals, in x2c-TZVPPall, and MP2 adds the step to x2c-QZVPPall with diffuse functions, without extrapolating. Whatever the cluster leaves out, such as most of a molecule's binding by dispersion, stays the hybrid's. As a test of the cut, the change from r²SCAN+rVV10 to ωB97M-V in the barrier differs by 0.02 eV between cluster and slab, or 2% of that value.", "zero_point_terms": "They are harmonic, from the vibrations of 10 atoms at and around the reacting bonds, with all the others held.", "warnings": "The optimiser's points go through the program's interface for dynamics, which can warn of a trajectory's energy whenever the search jumps to an unrelated structure. A real change of electronic state at a given structure shows against its single point, and is then listed as a doubt."}, "known_errors": ["Where 17 saddles from the same search were set against experiments, mostly for small molecules on silicon and metals, r²SCAN+rVV10's energy from the gas was off by 0.38 eV on average (70% of their mean size), and too low in 16. Against seven measured activation energies of eliminations from silanes, halodisilanes and germanes in the gas, r²SCAN+rVV10 with zero-point terms was off by 0.18 eV on average (8%), and missed our mark on the changes between like reactions (0.28 eV off, or about 100% of their mean size). On those molecules ωB97M-V (7%) and CCSD(T) (5%) met our marks. The highest step of one atom's removal didn't predict the measured activation energies of eight whole etches of Si and SiO₂, and missed our mark. Three of those, all by halogens or their atoms, had a stage for which no path to a stable product was found, and the other five were off by 0.8 eV on average (about 80%).", "In a random 44 steps with a whole barrier, a harder search from another seed moved that by a mean 0.04 eV (3%), and lowered no highest saddle by over 0.05 eV, but in two it found only a barrier 0.3 or 0.5 eV (5 or 48%) higher. Of eight with a partial or stray path, it lowered one by 1.05 eV (75% of those barriers' mean). Of 11 with no barrier, it gave a saddle in one. ", "Energies are electronic ones, extrapolated to no smearing, with no zero-point, thermal or entropy terms and no spin–orbit coupling. They hold for this slab and coverage, and the slab's size wasn't varied for this case."], "doubts": ["This is the flat monohydride, whereas a wafer that was last cleaned in HF is rougher and richer in H."], "reacting_bonds": {"mechanism_searched": "The reacting Si atom gains Cl, and the Si atom from which it parts gains H.", "site_and_mechanism": "directly", "bonds_to_form": ["Si49–Cl81", "Si52–H82"], "bonds_to_break": ["Cl81–H82", "Si49–Si52"]}, "outcome": "One saddle was found on the path.", "values": [{"quantity": "barrier", "definition": "The energy of the saddle less that of the path's start.", "eV": {"r²SCAN+rVV10": 1.3, "CCSD(T) on a cluster": 1.58, "HSE06-D3(BJ)": 1.42, "rev-vdW-DF2": 1.2, "RPBE": 1.49, "ωB97M-V": 1.5}, "agreement": "The slab's 4 methods with dispersion span 0.30 eV, or 23% of r²SCAN+rVV10's value.", "zero_point_term_to_add_eV": {"r²SCAN+rVV10": -0.05}}, {"quantity": "saddle's energy from the gas", "definition": "The energy of the saddle less that of the reactants apart. It's negative where the saddle lies below the gas's level.", "eV": {"r²SCAN+rVV10": 1.16, "CCSD(T) on a cluster": 1.43, "HSE06-D3(BJ)": 1.24, "rev-vdW-DF2": 1.06, "RPBE": 1.57, "ωB97M-V": 1.34}, "agreement": "The slab's 4 methods with dispersion agree on the sign, and span 0.28 eV, or 24% of r²SCAN+rVV10's value. RPBE, without dispersion, has the same sign as r²SCAN+rVV10.", "zero_point_term_to_add_eV": {"r²SCAN+rVV10": -0.02}}, {"quantity": "reverse barrier", "definition": "The energy of the saddle less that of the path's end.", "eV": {"r²SCAN+rVV10": 2.13, "CCSD(T) on a cluster": 2.38, "HSE06-D3(BJ)": 2.2, "rev-vdW-DF2": 1.98, "RPBE": 2.03, "ωB97M-V": 2.39}, "agreement": "The slab's 4 methods with dispersion span 0.41 eV, or 19% of r²SCAN+rVV10's value.", "zero_point_term_to_add_eV": {"r²SCAN+rVV10": -0.09}}, {"quantity": "largest rise", "definition": "Each method's own largest rise from one state to a later one, between the reactants and the products, among the states that it calculated. In r²SCAN+rVV10 it's from the path's start to the saddle.", "eV": {"r²SCAN+rVV10": 1.3, "CCSD(T) on a cluster": 1.58, "HSE06-D3(BJ)": 1.42, "rev-vdW-DF2": 1.2, "RPBE": 1.57, "ωB97M-V": 1.5}, "agreement": "The slab's 4 methods with dispersion span 0.30 eV, or 23% of r²SCAN+rVV10's value.", "zero_point_term_to_add_eV": {"r²SCAN+rVV10": -0.05}}, {"quantity": "adsorption energy", "definition": "The energy of the path's start less that of the reactants apart. It's negative where the gas binds, before it reacts. Only places near the reacting sites were searched.", "eV": {"r²SCAN+rVV10": -0.14, "CCSD(T) on a cluster": -0.15, "HSE06-D3(BJ)": -0.18, "rev-vdW-DF2": -0.14, "RPBE": 0.08, "ωB97M-V": -0.16}, "agreement": "The slab's 4 methods with dispersion agree on the sign, and span 0.04 eV, or 29% of r²SCAN+rVV10's value. RPBE, without dispersion, has the opposite sign to r²SCAN+rVV10.", "zero_point_term_to_add_eV": {"r²SCAN+rVV10": 0.02}}, {"quantity": "reaction energy", "definition": "The energy of the path's end less that of the reactants apart. It's negative where the step releases energy. The product is the minimum in which this path ends, and may not be the lowest.", "eV": {"r²SCAN+rVV10": -0.97, "CCSD(T) on a cluster": -0.95, "HSE06-D3(BJ)": -0.96, "rev-vdW-DF2": -0.92, "RPBE": -0.46, "ωB97M-V": -1.05}, "agreement": "The slab's 4 methods with dispersion agree on the sign, and span 0.13 eV, or 13% of r²SCAN+rVV10's value. RPBE, without dispersion, has the same sign as r²SCAN+rVV10.", "zero_point_term_to_add_eV": {"r²SCAN+rVV10": 0.07}}], "rate_constants": {"about": "log₁₀ of rates in s⁻¹ over one saddle at one site, by harmonic transition-state theory. Each takes its method's energies, and r²SCAN+rVV10's quantum vibrations of the atoms that the zero-point terms cover, with those under 50 cm⁻¹ raised to that. The spread is that of the methods with dispersion. It isn't the whole error, since tunnelling, other paths, anharmonic motion and the other atoms' entropy are left out. None is given where a barrier is too low for the theory, or from a molecule that the method binds by under 3kT. They haven't been checked against measurements, and aren't rates of growth or etching.", "tables": [{"of": "From the gas over the saddle. It's for a free site and an ideal gas at 1 Torr, and holds while adsorbed molecules mostly desorb again. None is given where they would mostly fill the site.", "rates": [{"celsius": 25, "log10_per_second": {"r²SCAN+rVV10": -16.3, "CCSD(T) on a cluster": -20.8, "HSE06-D3(BJ)": -17.6, "rev-vdW-DF2": -14.7, "RPBE": -23.3, "ωB97M-V": -19.4}, "spread_in_decades": 6.1}, {"celsius": 250, "log10_per_second": {"r²SCAN+rVV10": -7.9, "CCSD(T) on a cluster": -10.5, "HSE06-D3(BJ)": -8.7, "rev-vdW-DF2": -7.1, "RPBE": -11.9, "ωB97M-V": -9.7}, "spread_in_decades": 3.4}, {"celsius": 600, "log10_per_second": {"r²SCAN+rVV10": -3.4, "CCSD(T) on a cluster": -4.9, "HSE06-D3(BJ)": -3.9, "rev-vdW-DF2": -2.9, "RPBE": -5.8, "ωB97M-V": -4.5}, "spread_in_decades": 2.0}]}, {"of": "From the path's start over the saddle. The molecule can desorb instead, so this doesn't rank gases by how readily they react.", "rates": [{"celsius": 25, "log10_per_second": {"r²SCAN+rVV10": -9.6, "CCSD(T) on a cluster": -14.3, "HSE06-D3(BJ)": -11.5, "rev-vdW-DF2": -7.9, "RPBE": null, "ωB97M-V": -12.9}, "spread_in_decades": 6.4}, {"celsius": 250, "log10_per_second": {"r²SCAN+rVV10": null, "CCSD(T) on a cluster": null, "HSE06-D3(BJ)": -1.7, "rev-vdW-DF2": null, "RPBE": null, "ωB97M-V": null}}]}, {"of": "Backwards from the path's end over the saddle.", "rates": [{"celsius": 25, "log10_per_second": {"r²SCAN+rVV10": -22.0, "CCSD(T) on a cluster": -26.3, "HSE06-D3(BJ)": -23.2, "rev-vdW-DF2": -19.5, "RPBE": -20.3, "ωB97M-V": -26.5}, "spread_in_decades": 7.0}, {"celsius": 250, "log10_per_second": {"r²SCAN+rVV10": -7.0, "CCSD(T) on a cluster": -9.5, "HSE06-D3(BJ)": -7.7, "rev-vdW-DF2": -5.6, "RPBE": -6.1, "ωB97M-V": -9.6}, "spread_in_decades": 4.0}, {"celsius": 600, "log10_per_second": {"r²SCAN+rVV10": 1.0, "CCSD(T) on a cluster": -0.5, "HSE06-D3(BJ)": 0.6, "rev-vdW-DF2": 1.8, "RPBE": 1.6, "ωB97M-V": -0.5}, "spread_in_decades": 2.3}]}]}, "notes": ["A separate search over sites and conformers found no product of this equation alone that lies more than 0.05 eV below this path's."], "states": {"about": "All of these are r²SCAN+rVV10's, unless a key names another method. An atom's number is its place in the cell, and a bonded neighbour is any atom within about 1.3 times the sum of the covalent radii, which at a saddle can be a mere contact. Energies count from the surface before the step, with any arriving gas far away. An imaginary wavenumber is from DFT's curvature along a direction that the optimiser's model gave, so its size is a lower limit. Stiff vibrations are the harmonic ones above 1300 cm⁻¹, of the atoms around the reacting bonds alone. Bader's charges are left out where their basins were doubtful, and on a slab with covalent bonds between like atoms, where their signs can mislead. Löwdin's are on another scale, and are too positive by the electrons that their orbitals miss, as their mean shows. A slab's gap and edges are those of the whole thin slab at its k-points, surface states and underside included, so they aren't the material's own. Those points omit Γ, so they can overstate even the slab's gap, and serve only to compare states. Where a molecule has no bound empty level, its LUMO is a state of its box. The dipole is the whole cell's, and is positive where its positive end is on top.", "in_order": [{"state": "the surface before the step", "is": "a minimum", "lengths_Å": {"Si49–Si52": 2.4}, "stiff_vibrations_per_cm": [2155, 2163], "bonded_neighbours_Å": {"Si49": "H73 1.49, Ge48 2.39, Ge41 2.39, Si52 2.40", "Si52": "H76 1.49, Si43 2.36, Si44 2.36, Si49 2.40"}, "loewdin_charges_e": {"Si49": 0.21, "Si52": 0.15, "mean of all atoms": 0.04}, "gap_eV": {"r²SCAN+rVV10": 1.68, "HSE06-D3(BJ)": 2.11}, "band_edges_from_the_vacuum_eV": {"r²SCAN+rVV10": {"highest_filled": -5.21, "lowest_empty": -3.53}, "HSE06-D3(BJ)": {"highest_filled": -5.45, "lowest_empty": -3.34}}, "dipole_e_Å": 0.04}, {"state": "the arriving gas", "is": "a molecule of HCl", "lengths_Å": {"Cl81–H82": 1.28}, "stiff_vibrations_per_cm": [2972], "bonded_neighbours_Å": {"Cl81": "H82 1.28", "H82": "Cl81 1.28"}, "loewdin_charges_e": {"Cl81": -0.19, "H82": 0.28, "mean of all atoms": 0.05}, "homo_lumo_gap_eV": {"r²SCAN+rVV10": 7.77, "HSE06-D3(BJ)": 8.29}}, {"state": "the path's start", "is": "a minimum", "energy_eV": -0.14, "lengths_Å": {"Si49–Cl81": 4.01, "Si52–H82": 2.97, "Cl81–H82": 1.29, "Si49–Si52": 2.4}, "stiff_vibrations_per_cm": [2095, 2175, 2865], "bonded_neighbours_Å": {"Si49": "H73 1.49, Ge48 2.39, Ge41 2.39, Si52 2.40", "Si52": "H76 1.50, Si43 2.35, Si44 2.36, Si49 2.40", "Cl81": "H82 1.29", "H82": "Cl81 1.29"}, "loewdin_charges_e": {"Si49": 0.2, "Si52": 0.14, "Cl81": -0.18, "H82": 0.26, "mean of all atoms": 0.04}, "gap_eV": {"r²SCAN+rVV10": 1.68, "HSE06-D3(BJ)": 2.1}, "dipole_e_Å": -0.07}, {"state": "the saddle", "is": "a saddle", "energy_eV": 1.16, "lengths_Å": {"Si49–Cl81": 3.13, "Si52–H82": 1.71, "Cl81–H82": 1.92, "Si49–Si52": 2.9}, "angles_deg": {"H82–Cl81–Si49": 29, "Si52–Si49–Cl81": 64, "Cl81–H82–Si52": 122, "Si49–Si52–H82": 32}, "imaginary_wavenumber_per_cm": 589, "stiff_vibrations_per_cm": [1548, 2206, 2214], "bonded_neighbours_Å": {"Si49": "H73 1.48, H82 1.71, Ge48 2.38, Ge41 2.38, Si52 2.90", "Si52": "H76 1.48, H82 1.71, Si43 2.35, Si44 2.35, Si49 2.90", "Cl81": "none", "H82": "Si49 1.71, Si52 1.71"}, "loewdin_charges_e": {"Si49": 0.41, "Si52": 0.35, "Cl81": -0.52, "H82": 0.04, "mean of all atoms": 0.04}, "gap_eV": {"r²SCAN+rVV10": 1.71, "HSE06-D3(BJ)": 2.14}, "dipole_e_Å": -0.43}, {"state": "the path's end", "is": "a minimum", "energy_eV": -0.97, "lengths_Å": {"Si49–Cl81": 2.07, "Si52–H82": 1.48, "Cl81–H82": 2.69, "Si49–Si52": 4.32}, "stiff_vibrations_per_cm": [2164, 2174, 2232], "bonded_neighbours_Å": {"Si49": "H73 1.49, Cl81 2.07, Ge48 2.38, Ge41 2.38", "Si52": "H82 1.48, H76 1.49, Si44 2.35, Si43 2.35", "Cl81": "Si49 2.07", "H82": "Si52 1.48"}, "loewdin_charges_e": {"Si49": 0.54, "Si52": 0.27, "Cl81": -0.23, "H82": -0.05, "mean of all atoms": 0.04}, "gap_eV": {"r²SCAN+rVV10": 1.73, "HSE06-D3(BJ)": 2.16}, "dipole_e_Å": -0.07}]}, "structures": {"about": "Positions in Å of the reacting groups and the atoms that hold them, with the vacuum along +z. The minima and saddles are r²SCAN+rVV10's. The slab is periodic in its plane, so two bonded atoms may be printed a cell apart.", "the path's start": "Ge41 4.15 6.74 13.77; Si43 4.00 1.42 13.73; Si44 6.73 4.16 13.74; Ge48 1.42 4.00 13.75; Si49 3.24 4.91 15.00; Si52 4.94 3.21 14.94; H73 2.86 5.26 16.40; H76 5.33 2.79 16.33; Cl81 5.48 5.36 18.30; H82 5.29 4.24 17.70", "the saddle": "Ge41 4.18 6.78 13.81; Si43 3.96 1.41 13.68; Si44 6.76 4.18 13.78; Ge48 1.40 3.97 13.71; Si49 3.05 5.06 15.03; Si52 5.10 3.01 14.96; H73 2.49 5.38 16.37; H76 5.47 2.44 16.28; Cl81 5.39 5.36 17.09; H82 4.40 4.35 15.78", "the path's end": "Ge41 4.14 6.77 13.77; Si43 4.04 1.38 13.73; Si44 6.77 4.12 13.73; Ge48 1.38 4.02 13.77; Si49 2.48 5.67 15.08; Si52 5.54 2.62 15.05; H73 1.44 6.71 15.31; H76 6.51 1.64 15.63; Cl81 3.04 5.11 16.99; H82 4.86 3.30 16.18"}, "run_times": ["r²SCAN+rVV10 relaxation, with the learned potential PET-MAD choosing the steps, 6 runs (80 to 82 atoms): 26 to 111 s each on 16 vCPUs (AMD EPYC, Intel Xeon).", "r²SCAN+rVV10 single point, with a search for lower electronic states, 9 runs (80 to 82 atoms): 50 to 100 s each on 16 vCPUs (AMD EPYC, Intel Xeon).", "search for the step's paths with the learned potential PET-MAD and D3(BJ) (82 atoms): 2,755 s on 16 vCPUs (AMD EPYC).", "starts for a second search with the learned potential PET-MAD and D3(BJ) (82 atoms): 329 s on 8 vCPUs (AMD EPYC).", "searches for saddles and their ends with a learned potential, and not DFT (82 atoms): 47 s on one shared H100.", "single points on a second search's paths with the learned potential PET-MAD and D3(BJ) (82 atoms): 31 s on 4 vCPUs (AMD EPYC).", "r²SCAN+rVV10 relaxation of a molecule in the DFT code, with the learned potential PET-MAD choosing the steps (2 atoms): 11 s on 8 vCPUs (AMD EPYC).", "r²SCAN+rVV10 single point of a molecule in the DFT code, with a search for lower electronic states (2 atoms): 14 s on 8 vCPUs (AMD EPYC).", "r²SCAN+rVV10 search for saddles and their ends in the DFT code, with the learned potential PET-MAD choosing the steps (82 atoms): 340 s on 16 vCPUs (AMD EPYC).", "search for the lowest product with the learned potential PET-MAD and D3(BJ) (82 atoms): 249 s on 16 vCPUs (AMD EPYC).", "first guesses at the step's saddles with the learned potential PET-MAD and D3(BJ) (82 atoms): 188 s on 16 vCPUs (AMD EPYC).", "relaxations with a learned potential, and not DFT (82 atoms): 32 s on one shared H100.", "checks of the proposed structures with the learned potential PET-MAD and D3(BJ) (82 atoms): 13 s on 8 vCPUs (AMD EPYC).", "rev-vdW-DF2 single point of a molecule in the DFT code, with a search for lower electronic states (2 atoms): 8 s on 8 vCPUs (AMD EPYC).", "RPBE single point of a molecule in the DFT code, with a search for lower electronic states (2 atoms): 5 s on 8 vCPUs (AMD EPYC).", "HSE06-D3(BJ) single point of a molecule in the DFT code, with a search for lower electronic states (2 atoms): 11 s on 8 vCPUs (AMD EPYC).", "ωB97M-V single point of a molecule in the DFT code, with a search for lower electronic states (2 atoms): 29 s on 8 vCPUs (AMD EPYC).", "rev-vdW-DF2 single point, with a search for lower electronic states (80 atoms): 64 s on 16 vCPUs (AMD EPYC).", "RPBE single point, with a search for lower electronic states (80 atoms): 38 s on 16 vCPUs (AMD EPYC).", "HSE06-D3(BJ) single point, with a search for lower electronic states (80 atoms): 12 s on one H200.", "ωB97M-V single point, with a search for lower electronic states (80 atoms): 29 s on one H200.", "rev-vdW-DF2 single points on 3 structures in the DFT code, with a search for lower electronic states (82 atoms): 218 s on 16 vCPUs (Intel Xeon).", "RPBE single points on 3 structures in the DFT code, with a search for lower electronic states (82 atoms): 101 s on 16 vCPUs (Intel Xeon).", "HSE06-D3(BJ) single points on 3 structures in the DFT code, with a search for lower electronic states (82 atoms): 43 s on one H200.", "ωB97M-V single points on 3 structures in the DFT code, with a search for lower electronic states (82 atoms): 86 s on one H200.", "r²SCAN+rVV10 force constants by finite differences in the DFT code, 4 runs (80 to 82 atoms): 339 to 511 s each on 16 vCPUs (AMD EPYC, Intel Xeon).", "r²SCAN+rVV10 force constants by finite differences in the DFT code (2 atoms): 21 s on 8 vCPUs (AMD EPYC).", "single points of a molecule or a capped cluster in HSE06-D3(BJ), ωB97M-V, r²SCAN+rVV10, in a triple-zeta basis, in the DFT code, 5 runs (2 to 25 atoms): 4 to 48 s each on 8 vCPUs (AMD EPYC, Intel Xeon).", "CCSD(T) of a molecule or a capped cluster in a triple-zeta basis, with MP2 in a quadruple-zeta one, in the DFT code, 4 runs (23 to 25 atoms): 120 to 248 s each on 32 vCPUs (AMD EPYC, Intel Xeon).", "CCSD(T) of a molecule or a capped cluster in a triple-zeta basis, with MP2 in a quadruple-zeta one, in the DFT code (2 atoms): 4 s on 8 vCPUs (AMD EPYC)."]}